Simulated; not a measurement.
{"formula": "Rb2SnI2Cl2", "space_group": "I4/mmm", "property": "orbital make-up of the electronic states", "method": {"name": "r²SCAN+rVV10, with Löwdin's projections of the states", "program": "our DFT code", "known_error": "In our tests on 61 crystals, our DFT code and VASP agreed within 0.05 eV on a centre and 1 point on a share nine times in ten, but another choice of orbitals often changes a share by 10 to 60% of itself, and typically moves a centre by 0.1 eV, or by 0.3 for an early metal's d and 0.7 for a metal's p."}, "notes": ["Our DFT code projects the states on free atoms' orbitals, made orthogonal by Löwdin's method, and our own script averages over energy, so counts and shares are approximate.", "A shell's centre is the mean energy of the middle 80% of its filled states, over all its element's atoms, and its marks are the means around their 10% and 90% points. Its count includes its share of the bonds, so a formally empty shell has one too.", "Energies are from the valence-band top, and states are counted down to −17 eV. A shell may have gaps between its marks, so its centre is a mean and needn't be a level. Weight in a distant band can pull a mark far out, and the centre too.", "The shares of the highest filled and the lowest empty state are means over any states that are degenerate with them. Those within 0.3 eV can differ, since a flatter band nearby can outweigh that state.", "The rest of the states lies in shells that aren't named, such as most elements' outer s, or in no orbital, as between the atoms. Most metals' empty p shells aren't projected on, so their neighbours' counts and shares take in part of that weight.", "These states are calculated without spin–orbit coupling, which would split I 5p, Rb 4p and Sn 5p.", "The remaining notes are on the crystal's structure and ground state.", "The gap of a halide in r²SCAN+rVV10 is typically 25 to 35% too narrow, by our tests.", "With spin–orbit coupling a gap in r²SCAN+rVV10 is usually too narrow, so it needn't be nearer the real one than the gap without."], "values": {"filled_shells": {"Rb 4p": {"electrons_per_atom": 6.0, "centre_eV": -11.47, "lower_mark_eV": -11.5, "upper_mark_eV": -11.4}, "Sn 5s": {"electrons_per_atom": 1.9, "centre_eV": -5.76, "lower_mark_eV": -9.5, "upper_mark_eV": -0.9}, "Sn 5p": {"electrons_per_atom": 1.5, "centre_eV": null, "lower_mark_eV": null, "upper_mark_eV": -2.5}, "I 5p": {"electrons_per_atom": 5.6, "centre_eV": -2.32, "lower_mark_eV": -3.4, "upper_mark_eV": -1.6}, "Cl 3p": {"electrons_per_atom": 5.5, "centre_eV": -4.18, "lower_mark_eV": -6.1, "upper_mark_eV": -3.0}}, "shares_within_0.3_eV_of_the_valence_band_top_percent": {"Sn 5s": 37, "Cl 3p": 31, "I 5p": 23, "Sn 5p": 5, "the rest": 4}, "shares_within_0.3_eV_of_the_conduction_band_bottom_percent": {"Sn 5p": 79, "I 5p": 3, "Cl 3p": 2, "Sn 5s": 1, "the rest": 15}, "shares_of_the_highest_filled_state_percent": {"Sn 5s": 41, "Cl 3p": 37, "I 5p": 20, "the rest": 3}, "shares_of_the_lowest_empty_state_percent": {"Sn 5p": 81, "I 5p": 2, "the rest": 17}}, "structure": {"cell": {"a": 5.48, "c": 18.259}, "sites": [["Rb", "4e", 0, 0, 0.3716], ["Sn", "2a", 0, 0, 0], ["I", "4e", 0, 0, 0.1721], ["Cl", "4c", 0, 0.5, 0]], "relaxed_in": "r²SCAN+rVV10", "starting_structure": "a calculated one, made by putting other elements into a structure from the Materials Project or the Crystallography Open Database and relaxing it with the learned potential PET-OMat"}, "ground_state": {"method": "r²SCAN+rVV10", "program": "our DFT code", "energy_above_hull_meV_per_atom": 32, "magnetic_order": "none"}, "notes_on_the_results": {"notes": ["Part of Sn 5p lies far down, among the s bands, which pull its lower mark down to −15.5 eV, and can pull its centre too, which comes out at −5.93 eV, so neither is given as a value.", "The highest energy at which Rb 4p holds most of the states is −11.37 eV, and the next band begins 2.70 eV above that."]}, "run_times": {"this_property": ["Our DFT code, r²SCAN+rVV10 single point with density of states (7 atoms, 5×5×5 k-mesh, 11×11×11 k-mesh for the density of states): 13 s on 16 vCPUs (Intel Xeon)."]}}